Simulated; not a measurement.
{"series": "Ions by the loss of Br from AsBr2X, in the gas", "what_changes": "the ligand X", "about": "These values are gathered from the members' own records, and the series may have further members that aren't given here. A pair of members is compared in the methods that have both. The methods disagree on it if two put it in opposite orders, each by more than any stated margin, and it's otherwise too close to tell if one is within that margin. Signs are counted likewise. A percentage is null where the mean size is within the margin. Agreement between methods doesn't show that they're right.", "quantities": [{"quantity": "the threshold at 0 K of dissociative attachment, with the electron on what is lost, in eV", "methods_and_checks": ["A threshold is the least energy that an electron has to bring for the parts at rest, with no barrier or resonance calculated, and a negative one means that the step gives out energy. Single points in PySCF, in a triple-zeta basis with diffuse functions (quadruple zeta for CCSD(T)), on ωB97X-D3(BJ) structures, with a shared spin–orbit shift and, unless the value is vertical, zero-point energy. A member may never have been made. Each ion has the lowest form that any start reached. Other isomers weren't searched for, and may lie lower. Thresholds of attachment aren't checked against measurements."], "members": [{"member": "e⁻ + AsHBr2 → AsHBr + Br⁻ (X = H)", "ωB97M-V": -0.74, "PBE0-D3(BJ)": -0.64, "r²SCAN-D4": -0.7, "B2GP-PLYP-D3(BJ)": -0.68, "CCSD(T)": -0.74}, {"member": "e⁻ + AsFBr2 → AsFBr + Br⁻ (X = F)", "ωB97M-V": -0.63, "PBE0-D3(BJ)": -0.54, "r²SCAN-D4": -0.56, "B2GP-PLYP-D3(BJ)": -0.57, "CCSD(T)": -0.61}, {"member": "e⁻ + AsClBr2 → AsClBr + Br⁻ (X = Cl)", "ωB97M-V": -0.77, "PBE0-D3(BJ)": -0.67, "r²SCAN-D4": -0.72, "B2GP-PLYP-D3(BJ)": -0.69, "CCSD(T)": -0.76}, {"member": "e⁻ + AsBr3 → AsBr2 + Br⁻ (X = Br)", "ωB97M-V": -0.79, "PBE0-D3(BJ)": -0.69, "r²SCAN-D4": -0.74, "B2GP-PLYP-D3(BJ)": -0.71, "CCSD(T)": -0.78}], "agreement": {"margin": 0.05, "all methods": {"on_each_member's_sign": {"agree": 4, "disagree": 0}, "on_each_pair's_order": {"agree": 3, "disagree": 0, "too_close_to_tell": 3}}, "PBE0-D3(BJ) against ωB97M-V": {"on_each_member's_sign": {"agree": 4, "disagree": 0}, "on_each_pair's_order": {"agree": 3, "disagree": 0, "too_close_to_tell": 3}, "mean_difference": 0.0975, "mean_absolute_difference_as_percent_of_the_mean_size": 13.3, "mean_absolute_difference_in_changes_between_members_as_percent_of_their_mean_size": 5.9}, "r²SCAN-D4 against ωB97M-V": {"on_each_member's_sign": {"agree": 4, "disagree": 0}, "on_each_pair's_order": {"agree": 3, "disagree": 0, "too_close_to_tell": 3}, "mean_difference": 0.0525, "mean_absolute_difference_as_percent_of_the_mean_size": 7.2, "mean_absolute_difference_in_changes_between_members_as_percent_of_their_mean_size": 17.6}, "B2GP-PLYP-D3(BJ) against ωB97M-V": {"on_each_member's_sign": {"agree": 4, "disagree": 0}, "on_each_pair's_order": {"agree": 3, "disagree": 0, "too_close_to_tell": 3}, "mean_difference": 0.07, "mean_absolute_difference_as_percent_of_the_mean_size": 9.6, "mean_absolute_difference_in_changes_between_members_as_percent_of_their_mean_size": 15.7}, "CCSD(T) against ωB97M-V": {"on_each_member's_sign": {"agree": 4, "disagree": 0}, "on_each_pair's_order": {"agree": 3, "disagree": 0, "too_close_to_tell": 3}, "mean_difference": 0.01, "mean_absolute_difference_as_percent_of_the_mean_size": 1.4, "mean_absolute_difference_in_changes_between_members_as_percent_of_their_mean_size": 11.8}}}, {"quantity": "the threshold at 0 K of dissociative ionisation, in eV", "methods_and_checks": ["A threshold is the least energy that an electron has to bring for the parts at rest, with no barrier or resonance calculated, and a negative one means that the step gives out energy. Single points in PySCF, in a triple-zeta basis with diffuse functions (quadruple zeta for CCSD(T)), on ωB97X-D3(BJ) structures, with a shared spin–orbit shift and, unless the value is vertical, zero-point energy. A member may never have been made. Each ion has the lowest form that any start reached. Other isomers weren't searched for, and may lie lower. The check that follows covers only the members that are marked as within it. On 16 measured thresholds of dissociative ionisation (of halomethanes, three hydrides and three carbonyls), ωB97M-V is off by a mean of 0.25 eV (2.1%), which passes the limit of 3% that was set beforehand, as do its trends."], "members": [{"member": "e⁻ + AsHBr2 → AsHBr⁺ + Br + 2 e⁻ (X = H)", "ωB97M-V": 11.23, "PBE0-D3(BJ)": 11.43, "r²SCAN-D4": 11.49, "B2GP-PLYP-D3(BJ)": 11.27, "CCSD(T)": 11.24}, {"member": "e⁻ + AsFBr2 → AsFBr⁺ + Br + 2 e⁻ (X = F)", "ωB97M-V": 11.26, "PBE0-D3(BJ)": 11.44, "r²SCAN-D4": 11.48, "B2GP-PLYP-D3(BJ)": 11.3, "CCSD(T)": 11.29}, {"member": "e⁻ + AsClBr2 → AsClBr⁺ + Br + 2 e⁻ (X = Cl)", "ωB97M-V": 10.97, "PBE0-D3(BJ)": 11.12, "r²SCAN-D4": 11.14, "B2GP-PLYP-D3(BJ)": 11.01, "CCSD(T)": 10.99}, {"member": "e⁻ + AsBr3 → AsBr2⁺ + Br + 2 e⁻ (X = Br)", "ωB97M-V": 10.85, "PBE0-D3(BJ)": 10.98, "r²SCAN-D4": 10.98, "B2GP-PLYP-D3(BJ)": 10.87, "CCSD(T)": 10.86}], "agreement": {"margin": 0.05, "all methods": {"on_each_member's_sign": {"agree": 4, "disagree": 0}, "on_each_pair's_order": {"agree": 5, "disagree": 0, "too_close_to_tell": 1}}, "PBE0-D3(BJ) against ωB97M-V": {"on_each_member's_sign": {"agree": 4, "disagree": 0}, "on_each_pair's_order": {"agree": 5, "disagree": 0, "too_close_to_tell": 1}, "mean_difference": 0.165, "mean_absolute_difference_as_percent_of_the_mean_size": 1.5, "mean_absolute_difference_in_changes_between_members_as_percent_of_their_mean_size": 16.1}, "r²SCAN-D4 against ωB97M-V": {"on_each_member's_sign": {"agree": 4, "disagree": 0}, "on_each_pair's_order": {"agree": 5, "disagree": 0, "too_close_to_tell": 1}, "mean_difference": 0.195, "mean_absolute_difference_as_percent_of_the_mean_size": 1.8, "mean_absolute_difference_in_changes_between_members_as_percent_of_their_mean_size": 29.5}, "B2GP-PLYP-D3(BJ) against ωB97M-V": {"on_each_member's_sign": {"agree": 4, "disagree": 0}, "on_each_pair's_order": {"agree": 5, "disagree": 0, "too_close_to_tell": 1}, "mean_difference": 0.035, "mean_absolute_difference_as_percent_of_the_mean_size": 0.3, "mean_absolute_difference_in_changes_between_members_as_percent_of_their_mean_size": 4.0}, "CCSD(T) against ωB97M-V": {"on_each_member's_sign": {"agree": 4, "disagree": 0}, "on_each_pair's_order": {"agree": 5, "disagree": 0, "too_close_to_tell": 1}, "mean_difference": 0.0175, "mean_absolute_difference_as_percent_of_the_mean_size": 0.2, "mean_absolute_difference_in_changes_between_members_as_percent_of_their_mean_size": 4.7}}}, {"quantity": "the threshold at 0 K of dissociative attachment, with the electron on what remains, in eV", "methods_and_checks": ["A threshold is the least energy that an electron has to bring for the parts at rest, with no barrier or resonance calculated, and a negative one means that the step gives out energy. Single points in PySCF, in a triple-zeta basis with diffuse functions (quadruple zeta for CCSD(T)), on ωB97X-D3(BJ) structures, with a shared spin–orbit shift and, unless the value is vertical, zero-point energy. A member may never have been made. Each ion has the lowest form that any start reached. Other isomers weren't searched for, and may lie lower. Thresholds of attachment aren't checked against measurements."], "members": [{"member": "e⁻ + AsHBr2 → AsHBr⁻ + Br (X = H)", "ωB97M-V": 0.89, "PBE0-D3(BJ)": 1.1, "r²SCAN-D4": 1.12, "B2GP-PLYP-D3(BJ)": 1.02, "CCSD(T)": 0.88}, {"member": "e⁻ + AsFBr2 → AsFBr⁻ + Br (X = F)", "note": "The methods disagree on the spin of AsFBr⁻: the triplet is lower in r²SCAN-D4, by up to 0.04 eV. The relaxed AsFBr⁻ is taken as the singlet in every method.", "ωB97M-V": 1.03, "PBE0-D3(BJ)": 1.26, "r²SCAN-D4": 1.36, "B2GP-PLYP-D3(BJ)": 1.17, "CCSD(T)": 1.06}, {"member": "e⁻ + AsClBr2 → AsClBr⁻ + Br (X = Cl)", "note": "The methods disagree on the spin of AsClBr⁻: the triplet is lower in PBE0-D3(BJ) and r²SCAN-D4, by up to 0.08 eV. The relaxed AsClBr⁻ is taken as the singlet in every method.", "ωB97M-V": 0.62, "PBE0-D3(BJ)": 0.86, "r²SCAN-D4": 0.93, "B2GP-PLYP-D3(BJ)": 0.77, "CCSD(T)": 0.63}, {"member": "e⁻ + AsBr3 → AsBr2⁻ + Br (X = Br)", "note": "The methods disagree on the spin of AsBr2⁻: the triplet is lower in PBE0-D3(BJ) and r²SCAN-D4, by up to 0.12 eV. The relaxed AsBr2⁻ is taken as the singlet in every method.", "ωB97M-V": 0.53, "PBE0-D3(BJ)": 0.78, "r²SCAN-D4": 0.85, "B2GP-PLYP-D3(BJ)": 0.69, "CCSD(T)": 0.53}], "agreement": {"margin": 0.05, "all methods": {"on_each_member's_sign": {"agree": 4, "disagree": 0}, "on_each_pair's_order": {"agree": 6, "disagree": 0}}, "PBE0-D3(BJ) against ωB97M-V": {"on_each_member's_sign": {"agree": 4, "disagree": 0}, "on_each_pair's_order": {"agree": 6, "disagree": 0}, "mean_difference": 0.233, "mean_absolute_difference_as_percent_of_the_mean_size": 30.3, "mean_absolute_difference_in_changes_between_members_as_percent_of_their_mean_size": 7.3}, "r²SCAN-D4 against ωB97M-V": {"on_each_member's_sign": {"agree": 4, "disagree": 0}, "on_each_pair's_order": {"agree": 6, "disagree": 0}, "mean_difference": 0.298, "mean_absolute_difference_as_percent_of_the_mean_size": 38.8, "mean_absolute_difference_in_changes_between_members_as_percent_of_their_mean_size": 17.5}, "B2GP-PLYP-D3(BJ) against ωB97M-V": {"on_each_member's_sign": {"agree": 4, "disagree": 0}, "on_each_pair's_order": {"agree": 6, "disagree": 0}, "mean_difference": 0.145, "mean_absolute_difference_as_percent_of_the_mean_size": 18.9, "mean_absolute_difference_in_changes_between_members_as_percent_of_their_mean_size": 5.6}, "CCSD(T) against ωB97M-V": {"on_each_member's_sign": {"agree": 4, "disagree": 0}, "on_each_pair's_order": {"agree": 6, "disagree": 0}, "mean_difference": 0.0075, "mean_absolute_difference_as_percent_of_the_mean_size": 1.6, "mean_absolute_difference_in_changes_between_members_as_percent_of_their_mean_size": 7.3}}}]}